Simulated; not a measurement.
{"formula": "ZrPtGe", "space_group": "Pnma", "property": "band gap", "method": {"name": "HSE06, without phonons or spin–orbit coupling, but for the values that name the coupling", "program": "dft", "known_error": "In our tests HSE06 closed several narrow gaps, of up to 0.3 eV, and an optical one of 0.75 eV. A zero can also be false where the real crystal has a lower symmetry."}, "notes": ["The remaining notes are on the crystal's structure and ground state.", "A real form can lie above another if it is made at high pressure or temperature. DFT can also misrank two forms, as r²SCAN puts rutile above anatase, and hcp Co above bcc."], "structure": {"cell": {"a": 6.694, "b": 3.987, "c": 7.699}, "sites": [["Zr", "4c", 0.0271, 0.25, 0.1831], ["Pt", "4c", 0.1443, 0.25, 0.5642], ["Ge", "4c", 0.2543, 0.25, 0.8791]], "relaxed_in": "r²SCAN", "starting_structure": "a measured one from the Crystallography Open Database"}, "values": {"band_gap_eV": 0.0, "band_gap_with_spin_orbit_eV": 0.0}, "ground_state": {"method": "r²SCAN", "program": "dft", "energy_above_hull_meV_per_atom": 58, "band_gap_eV": 0.0, "band_gap_with_spin_orbit_eV": 0.0, "magnetic_order": "none"}, "notes_on_the_results": {"notes": ["The valence and conduction bands overlap, by at least 0.34 eV.", "When HSE06 is made self-consistent with spin–orbit coupling, any gap is still under 0.05 eV.", "The remaining notes are on the crystal's structure and ground state.", "The crystal lies 58 meV per atom above another structure of this formula, one built by analogy with a form of TiPtGe, in space group F-43m."]}, "run_times": {"this_property": ["HSE06 single point with band energies (12 atoms, 72 k-points, bands at 6 k-points): 62 s on 16 vCPUs (Intel Xeon).", "HSE06+SOC single point with band energies (12 atoms, 72 k-points, bands at 3 k-points): 4.0 min on 32 vCPUs (AMD EPYC).", "Together these used 2.4 vCPU-hours."]}}